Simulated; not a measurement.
{"material": "amorphous Al₅₂Si₄₈ oxide", "family": "silicate glasses and oxynitrides", "design": {"base": "Si", "second": "Al", "second_percent": 52, "third": null, "third_percent": 0, "fourth": null, "fourth_percent": 0, "nitrogen": 0}, "nominal_atomic_percent": {"Al": 18.98, "O": 63.5, "Si": 17.52}, "method": "One cell of this glass, which learned potentials quenched from the melt and DFT then relaxed. One cell's values scatter about the glass's. Springs kept the hot anions from pairing. So fast a quench leaves more disorder than a real glass has, and the composition may really crystallise or unmix. VASP then calculated the cells in r²SCAN+rVV10 at one k-point, without spin. A cell counts as relaxed if no force is over 0.15 eV/Å. A learned potential proposes how the ions follow a strain or a field, and directions in which it slides are pinned. That can leave one cell's modulus a fifth too high. The moduli are Voigt's averages, an upper bound. Neighbours are counted within 1.32 times the cation's usual distance to its three nearest anions, and their means are over the cations. The mean bond length averages each kind of bond's median. The formation energy is from the elements' crystals and molecules, whose runs had their own cutoff and k-meshes, with no correction. The electrons' responses are plain r²SCAN's. The spectrum is of independent electrons on a finer mesh, with the empty bands raised by HSE06's shift. Tauc's line is fitted where α is 30,000 to 200,000 per cm, and no gap is given where it ends well below the cells' lowest transitions. The index is at 633 nm, from ε∞ in a finite field, with that spectrum's dispersion.", "check_against_measurements": {"summary": "Against measurements on dense films and bulk glasses of oxides and oxynitrides, this method's mean error, and its root-mean-square error in a change, were: density 1% low and 5% (45 cases); Young's modulus 18% low and 21% (29 cases); index 1% high and 3% (34 cases); dielectric constant κ 3% low and 37% (76 cases); Tauc gap 13% low and 23% (31 cases, and 1 with no value). Over amorphous materials of all sorts, they were 1% high and 2% for 50 bond lengths, and 1% high and 13% for 53 coordination numbers. No formation energy or thermal conductivity was compared.", "properties": {"density": {"bar": "met", "least_change_taken_as_resolved": "12%"}, "Young's modulus": {"bar": "missed, with an error in a change of 21% (23% among films), against a bar of 11% and 64% for predicting no change", "least_change_taken_as_resolved": "26%"}, "refractive index": {"bar": "missed, with an error in a change of 4.1% among films, against a bar of 3.5% and 19% for predicting no change", "least_change_taken_as_resolved": "7%"}, "dielectric constant κ": {"bar": "missed, with an error in a change of 37% (45% among films), against a bar of 15% and 90% for predicting no change", "least_change_taken_as_resolved": "57%"}, "Tauc gap": {"bar": "missed, with an error in a change of 23%, against a bar of 9% and 39% for predicting no change", "least_change_taken_as_resolved": "26%"}, "mean bond length": {"bar": "missed, with an error in a change of 2.7% among films, against a bar of 2% and 22% for predicting no change", "least_change_taken_as_resolved": "4%"}, "mean coordination number": {"bar": "missed, with an error in a change of 13% (15% among films), against a bar of 10% and 69% for predicting no change", "least_change_taken_as_resolved": "17%"}}}, "atoms_in_the_cell": {"Al": 18, "O": 61, "Si": 17}, "density_g_per_cm3": 2.792, "youngs_modulus_gpa": 108.343, "mean_coordination": 4.229, "mean_bond_length_angstrom": 1.719, "formation_energy_ev_per_atom": -3.048, "static_dielectric_constant": 6.068, "refractive_index": 1.597, "tauc_gap_ev": 6.151, "bulk_modulus_gpa": 68.936, "shear_modulus_gpa": 43.755, "electronic_dielectric_constant": 2.517, "hse06_gap_between_levels_at_gamma_ev": 5.962, "failures": [], "structure_from_the_learned_potential": {"cubic_cell_side_angstrom": 10.526, "positions_angstrom": {"Al": [[8.586, 10.351, 9.233], [4.543, 8.143, 10.151], [5.662, 6.131, 8.68], [7.676, 1.709, 6.924], [1.537, 7.305, 7.489], [6.641, 3.705, 2.676], [0.108, 0.106, 3.013], [8.862, 6.67, 7.275], [10.31, 2.68, 5.078], [2.225, 2.078, 4.367], [6.574, 5.224, 5.494], [10.303, 7.557, 2.626], [4.988, 5.24, 0.785], [2.966, 4.752, 8.798], [1.928, 2.72, 7.342], [7.349, 0.535, 3.401], [3.137, 0.22, 6.358], [3.976, 4.945, 6.334]], "O": [[7.531, 4.366, 4.125], [2.056, 10.036, 5.236], [10.526, 2.111, 0.789], [1.93, 0.946, 7.517], [1.916, 0.506, 9.965], [9.533, 4.594, 9.807], [6.214, 5.476, 2.194], [0.155, 9.016, 3.768], [7.026, 8.016, 2.107], [1.677, 5.526, 9.991], [5.007, 9.722, 0.012], [9.478, 8.68, 1.578], [5.661, 6.762, 10.454], [5.084, 3.511, 1.579], [0.92, 7.642, 5.932], [4.541, 4.877, 9.516], [9.271, 6.529, 3.57], [1.762, 8.886, 8.217], [4.838, 7.747, 8.364], [2.753, 6.009, 7.542], [5.804, 1.686, 10.304], [1.425, 0.314, 1.925], [3.548, 5.682, 4.825], [7.647, 6.106, 8.574], [10.13, 4.168, 4.259], [9.023, 0.796, 2.538], [0.573, 1.454, 4.053], [10.516, 6.301, 8.088], [3.071, 2.962, 3.207], [2.927, 7.736, 0.086], [3.44, 3.591, 7.451], [7.056, 4.182, 10.305], [4.33, 10.052, 7.317], [3.766, 1.523, 5.245], [6.536, 6.685, 4.529], [8.411, 6.557, 0.51], [7.343, 2.732, 8.269], [2.344, 7.829, 3.788], [7.873, 9.046, 10.11], [6.419, 8.64, 6.512], [9.046, 2.18, 6.056], [4.223, 1.056, 1.763], [6.232, 2.042, 3.715], [5.574, 5.587, 6.97], [0.941, 6.727, 1.674], [4.687, 7.499, 3.069], [6.134, 1.465, 6.205], [1.446, 2.949, 5.723], [2.534, 2.639, 0.696], [6.645, 0.163, 1.871], [4.041, 8.031, 5.724], [3.378, 5.529, 1.426], [8.44, 5.533, 5.994], [7.83, 10.163, 4.858], [1.124, 3.774, 8.475], [10.235, 10.462, 8.827], [8.3, 1.456, 10.309], [5.239, 3.844, 5.311], [8.046, 3.03, 1.813], [8.892, 8.306, 6.742], [7.9, 0.03, 7.566]], "Si": [[1.485, 1.368, 0.726], [1.394, 8.644, 4.798], [6.209, 6.933, 2.985], [4.899, 8.61, 6.966], [8.953, 5.207, 4.39], [3.721, 7.182, 4.336], [2.257, 6.491, 0.835], [7.803, 9.409, 6.308], [1.28, 10.345, 8.664], [3.739, 2.606, 1.81], [8.123, 8.143, 0.904], [5.32, 2.235, 5.112], [8.127, 5.394, 9.997], [5.432, 0.454, 0.86], [0.365, 5.046, 9.119], [7.035, 2.571, 9.801], [9.006, 1.888, 1.273]]}}, "structure_relaxed_by_dft": {"cubic_cell_side_angstrom": 10.487, "positions_angstrom": {"Al": [[8.571, 10.364, 9.182], [4.518, 8.086, 10.099], [5.633, 6.061, 8.656], [7.679, 1.772, 6.918], [1.567, 7.285, 7.489], [6.592, 3.683, 2.694], [10.423, 10.479, 2.87], [8.826, 6.678, 7.259], [10.28, 2.619, 5.011], [2.127, 1.608, 4.334], [6.549, 5.186, 5.484], [10.285, 7.517, 2.675], [4.958, 5.193, 0.802], [2.943, 4.687, 8.75], [1.908, 2.668, 7.271], [7.253, 0.507, 3.349], [3.231, 0.241, 6.398], [3.935, 4.924, 6.269]], "O": [[7.52, 4.324, 4.132], [2.112, 10.22, 5.109], [10.454, 2.091, 0.76], [1.984, 0.902, 7.532], [1.951, 0.51, 9.97], [9.468, 4.581, 9.758], [6.211, 5.449, 2.187], [0.144, 8.975, 3.798], [7.074, 7.995, 2.131], [1.655, 5.478, 9.956], [4.985, 9.685, 10.385], [9.505, 8.727, 1.642], [5.637, 6.712, 10.425], [5.003, 3.485, 1.669], [1.075, 7.781, 5.936], [4.503, 4.819, 9.496], [9.223, 6.5, 3.575], [1.804, 8.833, 8.265], [4.802, 7.664, 8.325], [2.743, 5.964, 7.506], [5.731, 1.725, 10.257], [1.365, 0.279, 1.926], [3.512, 5.753, 4.803], [7.613, 6.134, 8.554], [10.148, 4.172, 4.297], [8.863, 0.772, 2.433], [0.36, 1.321, 3.969], [10.486, 6.288, 8.039], [2.925, 2.688, 3.252], [2.909, 7.686, 0.089], [3.408, 3.559, 7.377], [6.979, 4.232, 10.28], [4.396, 10.015, 7.369], [3.833, 1.465, 5.252], [6.501, 6.651, 4.527], [8.462, 6.592, 0.51], [7.279, 2.808, 8.233], [2.41, 7.963, 3.73], [7.903, 9.063, 10.094], [6.474, 8.565, 6.569], [9.068, 2.252, 6.112], [4.126, 1.001, 1.687], [6.203, 2.023, 3.681], [5.54, 5.525, 6.947], [0.925, 6.698, 1.685], [4.717, 7.519, 3.019], [6.163, 1.525, 6.184], [1.454, 2.682, 5.641], [2.479, 2.67, 0.715], [6.526, 0.117, 1.839], [4.088, 8.12, 5.663], [3.355, 5.498, 1.455], [8.407, 5.525, 5.996], [7.772, 10.109, 4.806], [1.108, 3.742, 8.405], [10.229, 10.441, 8.821], [8.226, 1.487, 10.226], [5.184, 3.853, 5.217], [7.989, 3.067, 1.77], [8.937, 8.308, 6.699], [7.903, 0.072, 7.52]], "Si": [[1.462, 1.368, 0.751], [1.454, 8.751, 4.752], [6.223, 6.907, 2.973], [4.937, 8.574, 6.97], [8.937, 5.172, 4.407], [3.746, 7.237, 4.293], [2.235, 6.443, 0.839], [7.816, 9.394, 6.278], [1.319, 10.299, 8.677], [3.661, 2.553, 1.857], [8.153, 8.17, 0.927], [5.3, 2.234, 5.084], [8.087, 5.424, 9.981], [5.355, 0.442, 0.795], [0.347, 5.011, 9.068], [6.959, 2.616, 9.757], [8.927, 1.909, 1.23]]}}, "run_times": ["melt and quench on the learned potential PET-MAD-S 1.6 (with VASP's single points, to correct its pressure), 6 runs (96 to 104 atoms): 4,679 to 5,391 s each on 4 vCPUs (AMD EPYC).", "r²SCAN+rVV10 relaxation in VASP, 6 runs (96 to 104 atoms): 183 to 563 s each on 16 vCPUs (AMD EPYC).", "r²SCAN response to a field in VASP, 4 runs (96 to 104 atoms): 742 to 1,303 s each on 16 vCPUs (AMD EPYC).", "r²SCAN+rVV10 force constants in VASP, 4 runs (96 to 104 atoms): 412 to 605 s each on 16 vCPUs (AMD EPYC, Intel Xeon).", "r²SCAN+rVV10 elastic constants in VASP, 6 runs (96 to 104 atoms): 475 to 1,056 s each on 16 vCPUs (AMD EPYC, Intel Xeon).", "HSE06 levels in VASP, 4 runs (96 to 104 atoms): 97 to 135 s each on 16 vCPUs (AMD EPYC).", "r²SCAN optical spectrum in VASP, 4 runs (96 to 104 atoms): 302 to 648 s each on 16 vCPUs (AMD EPYC, Intel Xeon).", "r²SCAN response to a field in VASP (again, by damped steps, as the Born charges had missed their sum rule) (104 atoms): 1,266 s on 16 vCPUs (Intel Xeon)."]}